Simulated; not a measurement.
{"formula": "BaSr2Ca4", "space_group": "P3m1", "property": "Bader charges", "method": {"name": "r²SCAN, with Bader's analysis of the density", "program": "our DFT code", "known_error": "In our tests on over 100 crystals, our DFT code's and VASP's mean charges of an element differed by 0.01 e in the median, and by about 0.3 e at most, in perchlorates, where our DFT code's match a calculation with all the electrons."}, "notes": ["A Bader charge is not an oxidation state: in a salt it's usually smaller, and in an alloy it also counts how the atoms share the space.", "Our own script averages the atoms' charges, and gives any maximum of the density on a bond between two like atoms of a non-metal or metalloid to those atoms.", "Electrons between the atoms, as in an electride, count as an atom's unless the density has a maximum there."], "caution": "The crystal's structure or ground state is in some doubt; see the notes after the results.", "values": {"mean_charges_e": {"Ba": null, "Sr": null, "Ca": null}, "mean_basin_volumes_Å3": {"Ba": 49.5, "Sr": 39.8, "Ca": 47.8}, "electrons_outside_the_atoms_per_formula_unit": null}, "structure": {"cell": {"a": 4.141, "c": 23.633}, "sites": [["Ba", "1a", 0, 0, 0], ["Sr", "1a", 0, 0, 0.2894], ["Sr", "1a", 0, 0, 0.5743], ["Ca", "1b", "1/3", "2/3", 0.1455], ["Ca", "1b", "1/3", "2/3", 0.8497], ["Ca", "1c", "2/3", "1/3", 0.4311], ["Ca", "1c", "2/3", "1/3", 0.7156]], "relaxed_in": "r²SCAN", "starting_structure": "a calculated one from the Alexandria database"}, "ground_state": {"method": "r²SCAN", "program": "our DFT code", "energy_above_hull_meV_per_atom": 21, "magnetic_order": "ferrimagnetic", "kind_of_order_is_decided_in_this_method": false}, "notes_on_the_results": {"notes": ["The density has maxima away from the nuclei, whose 1.49 electrons per formula unit belong to no atom.", "Some are so faint that a small change of the density could remove them. Ba has +0.28 e with them and about +0.16 without, Sr has +0.58 e with them and about +0.38 without and Ca has +0.01 e with them and about −0.13 without, so these charges are not settled.", "The basins leave out 9% of the cell, where the density is under 0.001 electrons per bohr³ or belongs to no atom.", "The remaining notes are on the crystal's structure and ground state.", "The magnetic order is undecided, since the lowest states are too close to rank with confidence. DFT often gives a metal weak moments that the real one lacks, so this one's may not be real.", "The magnetic order is in doubt, since the runs that ranked the orders may have filled the orbitals differently."]}, "run_times": {"this_property": ["Our DFT code, r²SCAN single point with Bader charges (7 atoms, 288 k-points, spin-polarised): 5.0 min on 16 vCPUs (AMD EPYC)."]}}